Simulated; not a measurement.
{"formula": "VOF", "space_group": "C2", "property": "electric field gradients and quadrupole couplings", "method": {"name": "r²SCAN+U (U = 1 eV on V)", "program": "dft", "known_error": "In our tests on 74 crystals, none a known magnet or with a U, 83 quadrupole couplings lay typically 10% from the measured ones, but small ones can be far off, and in four salts with nearly degenerate d orbitals Fe's Mössbauer splittings were mostly 1.6 to 3 times too large."}, "notes": ["The gradients are for atoms at rest. Vzz is the tensor's principal value of largest size. A coupling is the size of eQVzz/h, for the isotope's tabulated quadrupole moment Q (Stone, IAEA, INDC(NDS)-0833, 2021). A site's number counts its element's sites in the structure's order.", "The gradients are those of the magnetic state, whose order, uneven filling of the orbitals or slight distortion can give a site a gradient or an asymmetry that the structure's symmetry forbids. Where it makes a site's atoms differ, the largest is given. An NQR line leaves out the hyperfine field of that order, which would split it.", "The remaining notes are on the crystal's structure and ground state.", "In our tests on oxides, the gap in r²SCAN with a U missed measured ones by 0.5 eV on average, and was about as often too wide as too narrow.", "r²SCAN+U can choose the wrong magnetic order, or give one to a crystal that really has none."], "caution": "Some of these results are doubtful; see the notes after them.", "structure": {"cell": {"a": 6.538, "b": 6.564, "c": 12.294, "beta": 90.05}, "sites": [["V", "2a", 0, 0, 0], ["V", "2b", 0, 0.0611, 0.5], ["V", "4c", 0.0009, 0.061, 0.2492], ["V", "4c", 0.03, 0.5223, 0.6254], ["V", "4c", 0.0303, 0.5311, 0.1247], ["O", "2a", 0, 0.7124, 0], ["O", "2b", 0, 0.3448, 0.5], ["O", "4c", 0.0014, 0.3474, 0.2492], ["O", "4c", 0.1818, 0.0298, 0.8755], ["O", "4c", 0.185, 0.0367, 0.3745], ["F", "2a", 0, 0.3212, 0], ["F", "2b", 0, 0.7381, 0.5], ["F", "4c", 0.0017, 0.74, 0.2499], ["F", "4c", 0.2098, 0.0291, 0.1249], ["F", "4c", 0.211, 0.0527, 0.6254]], "relaxed_in": "r²SCAN+U (U = 1 eV on V)", "starting_structure": "a calculated one from the Alexandria database"}, "values": {"sites": {"V1": {"Vzz_1e21_V_per_m2": -4.45, "asymmetry": 0.95, "Vzz_axis": "along c", "isotope": "51V", "quadrupole_coupling_size_MHz": 5.59, "highest_NQR_line_MHz": 1.08}, "V2": {"Vzz_1e21_V_per_m2": -5.54, "asymmetry": 0.17, "Vzz_axis": "at 90° to its shortest bond (to O)", "isotope": "51V", "quadrupole_coupling_size_MHz": 6.96, "highest_NQR_line_MHz": 1.49}, "V3": {"Vzz_1e21_V_per_m2": -5.13, "asymmetry": 0.54, "Vzz_axis": "along c", "isotope": "51V", "quadrupole_coupling_size_MHz": 6.45, "highest_NQR_line_MHz": 1.34}, "V4": {"Vzz_1e21_V_per_m2": -8.2, "asymmetry": 0.48, "Vzz_axis": "at 90° to its shortest bond (to O)", "isotope": "51V", "quadrupole_coupling_size_MHz": 10.3, "highest_NQR_line_MHz": 2.16}, "V5": {"Vzz_1e21_V_per_m2": -4.39, "asymmetry": 0.74, "Vzz_axis": "along c", "isotope": "51V", "quadrupole_coupling_size_MHz": 5.52, "highest_NQR_line_MHz": 1.11}, "O1": {"Vzz_1e21_V_per_m2": -2.06, "asymmetry": 0.6, "isotope": "17O", "quadrupole_coupling_size_MHz": 1.28, "highest_NQR_line_MHz": 0.361}, "O2": {"Vzz_1e21_V_per_m2": -2.38, "asymmetry": 0.07, "isotope": "17O", "quadrupole_coupling_size_MHz": 1.47, "highest_NQR_line_MHz": 0.441}, "O3": {"Vzz_1e21_V_per_m2": -2.29, "asymmetry": 0.46, "isotope": "17O", "quadrupole_coupling_size_MHz": 1.42, "highest_NQR_line_MHz": 0.409}, "O4": {"Vzz_1e21_V_per_m2": -2.05, "asymmetry": 0.54, "isotope": "17O", "quadrupole_coupling_size_MHz": 1.27, "highest_NQR_line_MHz": 0.361}, "O5": {"Vzz_1e21_V_per_m2": 1.5, "asymmetry": 0.39, "isotope": "17O", "quadrupole_coupling_size_MHz": 0.928, "highest_NQR_line_MHz": 0.271}, "F1": {"Vzz_1e21_V_per_m2": -7.56, "asymmetry": 0.38}, "F2": {"Vzz_1e21_V_per_m2": -6.58, "asymmetry": 0.58}, "F3": {"Vzz_1e21_V_per_m2": -7.15, "asymmetry": 0.51}, "F4": {"Vzz_1e21_V_per_m2": -7.48, "asymmetry": 0.37}, "F5": {"Vzz_1e21_V_per_m2": -7.05, "asymmetry": 0.5}}}, "ground_state": {"method": "r²SCAN+U", "program": "dft", "energy_above_hull_meV_per_atom": 7, "magnetic_order": "ferromagnetic"}, "notes_on_the_results": {"notes": ["By Löwdin's projections, V2's d orbitals hold 3.25 electrons, and dxy + dx²−y² − (dxz + dyz)/2 − dz² is −0.17, with z along the axis of Vzz; V3's d orbitals hold 3.22 electrons, and dxy + dx²−y² − (dxz + dyz)/2 − dz² is −0.16, with z along the axis of Vzz; V4's d orbitals hold 3.22 electrons, and dxy + dx²−y² − (dxz + dyz)/2 − dz² is −0.45, with z along the axis of Vzz. These counts move charge from anions to cations, so they compare only between sites with like neighbours, and to about 0.03 electron. A positive imbalance makes Vzz more positive, but uneven p orbitals, which aren't counted, often outweigh it.", "Where the asymmetry is near 1, Vzz's sign and axis say little.", "The remaining notes are on the crystal's structure and ground state.", "The crystal lies 7 meV per atom above another structure of this formula, one from our own calculations in space group Pmn2_1.", "The electrons with a U may settle in several states, and this is the lowest that a search found in this cell."]}, "run_times": {"this_property": ["r²SCAN+U single point with electric field gradients (24 atoms, 144 k-points, spin-polarised): 75 s on 16 vCPUs (AMD EPYC).", "r²SCAN+U single point (24 atoms, 144 k-points, spin-polarised): 1.7 min on 16 vCPUs (AMD EPYC).", "Together these used 47 vCPU-minutes."]}}